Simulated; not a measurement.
{"formula": "Sr6AlIr2O12", "space_group": "C2/m", "property": "relaxed structure and formation energy", "method": {"name": "r²SCAN", "program": "Our DFT code, and our DFT code for spin–orbit coupling, in r²SCAN's locally collinear form", "known_error": "On oxides and halides in our tests, it missed measured formation enthalpies by 0.07 eV per atom and volumes by 1% on average. Its competing phases and elements may have used any of our builds. Put on one zero, their energies agreed within 0.13 meV per atom in nine of ten, but about one magnetic run in fifty ended in another state."}, "notes": ["A learned potential took the relaxation's first steps, and DFT finished it. No distortion of lower symmetry was looked for, except any that an order of spins or orbitals brings, so the crystal may be unstable against one.", "The hull is built from a list of measured and predicted phases of these elements, in the same method. Most of those were relaxed by a learned potential and then loosely by DFT, which in a few left the potential's cell as it was.", "In our tests the cohesive energies of 22 transition metals missed by 0.4 eV per atom on average, and a compound carries its elements' errors in proportion.", "A label such as Sr1 counts that element's sites, in the structure's order.", "The formation energy is relative to fcc Sr (ferromagnetic in r²SCAN, unlike the real metal; the moments lower that metal by about 8 meV per Sr atom), fcc Al, fcc Ir and O₂ molecules.", "Our list of phases has no other structure of this formula, so none was compared.", "Without a U, r²SCAN can turn an insulating oxide or halide with moments into a metal.", "The magnetic orders were compared without spin–orbit coupling, which is strong on Ir, and can change which is lowest.", "r²SCAN can give a metal moments that are too large, or that the real one lacks, and can choose the wrong order."], "caution": "Some of these results are doubtful; see the notes after them.", "values": {"formation_energy_eV_per_atom": -2.506, "energy_above_hull_meV_per_atom": 0, "cohesive_energy_eV_per_atom": 5.49, "band_gap_eV": 0.0, "states_at_fermi_level_per_eV_per_atom": 0.06, "unenhanced_sommerfeld_coefficient_mJ_per_K2_per_mol_of_atoms": 0.13, "density_g_per_cm3": 6.65, "volume_Å3_per_atom": 13.43, "magnetic_order": "ferromagnetic", "kind_of_order_is_decided_in_this_method": false, "net_moment_μB_per_formula_unit": 3.0, "formation_energy_with_spin_orbit_eV_per_atom": -2.518, "band_gap_with_spin_orbit_eV": 0.0, "states_at_fermi_level_with_spin_orbit_per_eV_per_atom": 0.13, "dimensions_of_bonding": 3, "is_polar": false, "nearest_neighbours_Å": {"Al–O": 1.9, "Ir–O": 1.94, "Sr–O": 2.43}, "neighbours": {"Sr1 and Sr2": "9 O at 2.43 to 2.85 Å", "Sr3": "9 O at 2.45 to 2.73 Å", "Al": "6 O (4 at 1.90 and 2 at 1.95 Å) [AlO₆ octahedron]", "Ir": "6 O at 1.94 to 2.04 Å [IrO₆ octahedron]", "O1": "2 Ir at 1.94 Å (180° apart) and 4 Sr (2 at 2.70 and 2 at 2.72 Å)", "O2": "1 Al at 1.95 Å and 5 Sr (1 at 2.48, 2 at 2.67 and 2 at 2.73 Å)", "O3 and O4": "1 Ir at 2.03 to 2.04 Å and 5 Sr at 2.43 to 2.85 Å", "O5": "1 Al at 1.90 Å, 1 Ir at 1.95 Å (Al–O–Ir 180°) and 4 Sr (1 at 2.63, 2 at 2.65 and 1 at 2.66 Å)"}, "shortest_distances_of_other_pairs_Å": {"Sr–Al": 3.23, "Sr–Ir": 3.27, "Sr–Sr": 3.62, "Al–Ir": 3.85, "Ir–Ir": 3.88}, "lowest_mixture_of_other_formulas": [{"formula": "Sr7Ir4O15", "space_group": "P2_1", "share_of_atoms": 0.309, "formation_energy_eV_per_atom": -2.135, "structure_is_by_analogy": true}, {"formula": "Sr4IrO6", "space_group": "R-3c", "share_of_atoms": 0.262, "formation_energy_eV_per_atom": -2.502, "structure_is_from": "the Materials Project"}, {"formula": "Sr3IrO6", "space_group": "P1", "share_of_atoms": 0.238, "formation_energy_eV_per_atom": -2.306, "structure_is_by_analogy": true}, {"formula": "Sr3Al4O9", "space_group": "P-1", "share_of_atoms": 0.191, "formation_energy_eV_per_atom": -3.296, "structure_is_by_analogy": true}], "energy_above_that_mixture_meV_per_atom": -13}, "structure": {"cell": {"a": 16.41, "b": 5.459, "c": 6.862, "beta": 113.42}, "sites": [["Sr", "4i", 0.1132, 0, 0.7031], ["Sr", "4i", 0.2107, 0, 0.2906], ["Sr", "4i", 0.4521, 0, 0.7124], ["Al", "2a", 0, 0, 0], ["Ir", "4i", 0.3342, 0, 1.0003], ["O", "4e", 0.25, 0.25, 0], ["O", "4i", 0.0512, 0, 0.309], ["O", "4i", 0.2813, 0, 0.6766], ["O", "4i", 0.3892, 0, 0.3226], ["O", "8j", 0.082, 0.2469, -0.0001]], "relaxed_in": "r²SCAN", "before_relaxation": {"source": "a guess, made by putting other elements into another crystal's structure, and relaxing or resizing it with learned potentials", "space_group": "C2/m", "cell": {"a": 16.397, "b": 5.455, "c": 6.856, "beta": 113.42}, "sites": [["Sr", "4i", 0.1138, 0, 0.7039], ["Sr", "4i", 0.211, 0, 0.2899], ["Sr", "4i", 0.4521, 0, 0.7121], ["Al", "2a", 0, 0, 0], ["Ir", "4i", 0.334, 0, 1], ["O", "4e", 0.25, 0.25, 0], ["O", "4i", 0.0509, 0, 0.3077], ["O", "4i", 0.2809, 0, 0.6768], ["O", "4i", 0.3889, 0, 0.3223], ["O", "8j", 0.0821, 0.2478, 0.0002]]}}, "notes_on_the_results": {"notes": ["The values with spin–orbit coupling rest on a further run, with no atom moved and the spins started along c. All the others leave it out. In our tests on six compounds, our DFT code and VASP differed by 0.01 eV per atom on average in the coupling's effect on the formation energy. The states vary steeply with energy near the Fermi level, so their average can be far from the density at that level itself.", "The states at the Fermi level are averaged over about 0.1 eV. Its bands overlap so little that this average may be what gives it most of them, so they and the Sommerfeld coefficient are only rough.", "Through its 9 O, Sr1 shares faces with 5 Sr, 1 Al and 3 Ir, edges with 4 Sr, and corners with 8 Sr and 1 Al. Through its 9 O, Sr2 shares faces with 5 Sr, 1 Al and 3 Ir, edges with 4 Sr, and corners with 8 Sr and 1 Ir. Through its 9 O, Sr3 shares faces with 5 Sr, 2 Al and 2 Ir, edges with 4 Sr, and corners with 8 Sr and 1 Ir. Through its 6 O, Al shares faces with 8 Sr, and corners with 2 Sr and 4 Ir. Through its 6 O, Ir shares faces with 8 Sr, and corners with 2 Sr, 2 Al and 2 Ir (Ir–O–Ir 180°).", "The relaxed crystal is itself among the listed phases, one built by analogy with a form of Sr₆RuIr₂O₁₂.", "The magnetic order is undecided, since the lowest states are too close to rank with confidence.", "Any gap is under 0.05 eV, as the valence and conduction bands touch or nearly do. They are at most 0.01 eV apart.", "With spin–orbit coupling it has no gap, as the valence and conduction bands, of both spins together, overlap by at least 0.07 eV. Without it there is none, as they touch.", "The spins' common axis was held where it started, and another may be lower in energy.", "With spin–orbit coupling, Ir's spin density can point many ways within each atom, and r²SCAN has no unique form for that. The run with it takes the locally collinear form, which follows the spin's direction at each point. The gap and Ir's spin can depend strongly on that choice, and on the code. The projected form, which is our DFT code's default and takes only the spin along one axis, tends to give narrower gaps, and the multicollinear form wider ones. None is known to be the most accurate. We haven't tested this form's energies or densities of states against another code."]}, "run_times": {"relaxation_and_ground_state": ["The learned potential PET-MAD, first guess at the structure, which DFT may not use (21 atoms): 14 s on 4 vCPUs (AMD EPYC).", "Our DFT code, r²SCAN single point (21 atoms, 36 k-points, spin-polarised): 34 s on 4 vCPUs (AMD EPYC).", "Our DFT code, r²SCAN single point, 23 runs: from 8 s (21 atoms, 120 k-points, light settings) to 5.8 min (84 atoms, 105 k-points, spin-polarised) on 16 vCPUs, summing to 16 min.", "Our DFT code, r²SCAN relaxation, 2 runs (spin-polarised, 5 steps): 19 s (21 atoms, 72 k-points) and 5.0 min (84 atoms, 48 k-points) on 16 vCPUs (AMD EPYC).", "Our DFT code, r²SCAN single point (21 atoms, 120 k-points, spin-polarised, light settings): 3.1 min on 16 vCPUs (AMD EPYC).", "Our DFT code, r²SCAN single point with band energies, 5 runs (21 atoms, 360 k-points, spin-polarised): from 41 s (bands at 34 k-points) to 63 s (bands at 241 k-points) on 16 vCPUs (AMD EPYC), summing to 4.3 min.", "Our DFT code, r²SCAN single point with band energies (21 atoms, 72 k-points, bands at 19 k-points, with the density of states on a finer mesh, spin-polarised): 29 s on 16 vCPUs (Intel Xeon).", "Our DFT code, r²SCAN+SOC single point with band energies (21 atoms, 72 k-points, bands at 19 k-points, with a search for the band edges over many further k-points, with the density of states on a finer mesh): 9.0 min on 16 vCPUs (Intel Xeon).", "Together these used 10 vCPU-hours."]}}